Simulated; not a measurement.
{"formula": "ZrPt", "space_group": "Pm-3m", "property": "surface energy and work function", "of": {"face": "(1 0 0)", "termination": "half a plane of Pt, with Zr at 1.67 Å beneath it as cut"}, "method": {"name": "r²SCAN on a slab", "program": "dft", "known_error": "In our r²SCAN tests, work functions were 0.2 eV too low on average and up to 0.7 (37 faces of 16 crystals), and five elements' mean surface energies within 21% of measurement; compounds' are untested."}, "notes": ["The surface stress is rough: in our test on one face of a metal, it went from 0.8 to 1.9 N/m with the mesh and the thickness.", "The cut leaves half of one plane on each side, and a face that ends in a whole plane can have very different values.", "The cut breaks 35.8 Zr–Pt (2.89 Å), 26.9 Pt–Pt (3.34 Å) and 9.0 Zr–Zr (3.34 Å) bonds per nm², for the two new faces together.", "The slab is bare and stoichiometric. A learned potential (PET-OMat) chose its cut and starting positions, from which r²SCAN relaxed it, with its middle held. A reconstruction may have been missed, and no other thickness was tried.", "The values leave out spin–orbit coupling.", "The remaining notes are on the crystal's structure and ground state.", "A real form can lie above another if it is made at high pressure or temperature. DFT can also misrank two forms, as r²SCAN puts rutile above anatase, and hcp Co above bcc."], "caution": "Some of these results are doubtful; see the notes after them.", "values": {"surface_energy_J_per_m2": 1.33, "work_function_eV": 4.55, "tensile_surface_stress_averaged_over_directions_N_per_m": 1.7, "outer_atoms_move_out_from_slab_middle_A": {"Pt": -0.22}}, "structure": {"cell": {"a": 3.342}, "sites": [["Zr", "1a", 0, 0, 0], ["Pt", "1b", 0.5, 0.5, 0.5]], "relaxed_in": "r²SCAN", "starting_structure": "a calculated one from the Materials Project", "slab": {"atoms": 20, "thickness_A": 16.7, "surface_cell": {"a": 4.73, "b": 4.73, "gamma": 90.0}}}, "ground_state": {"method": "r²SCAN", "program": "dft", "energy_above_hull_meV_per_atom": 231, "magnetic_order": "none"}, "notes_on_the_results": {"notes": ["Relaxed in a learned potential, the crystal itself gains a little by distorting, which may have lowered this surface energy by up to 0.06 J/m².", "The remaining notes are on the crystal's structure and ground state.", "The crystal lies 231 meV per atom above another structure of this formula, one from the Materials Project in space group Cmcm."]}, "run_times": {"this_property": ["The learned potential PET-OMat, first guess at the structure, which DFT may not use (2 atoms): 8 s on 4 vCPUs (AMD EPYC).", "The learned potential PET-OMat, screening and relaxations of candidate slabs, 3 runs (at most 112 atoms): from 30 s (1 face) to 2.0 min (7 faces) on 16 vCPUs (AMD EPYC), summing to 3.0 min.", "r²SCAN relaxation in a fixed cell, 4 runs (cell with vacuum): from 21 s (14 atoms, 88 k-points, 5 steps) to 69 s (32 atoms, 40 k-points, 6 steps) on 16 vCPUs (Intel Xeon), summing to 2.3 min.", "r²SCAN single point, 4 runs (cell with vacuum): from 15 s (16 atoms, 144 k-points) to 74 s (32 atoms, 84 k-points) on 16 vCPUs (Intel Xeon), summing to 2.4 min.", "r²SCAN single point, 4 runs: from 22 s (4 atoms, 2,880 k-points) to 87 s (4 atoms, 2,856 k-points) on 4 vCPUs (Intel Xeon), summing to 3.1 min.", "Together these used 2.3 vCPU-hours.", "These runs were for 4 cuts of its faces together."]}}